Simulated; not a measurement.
{"molecule": "BH2(NH2)", "what": "The cross section and rate for the ionisation of aminoborane by electrons, with its polarisability, in the gas", "formula": "H4BN", "ligands": {"NH2": "amido"}, "about": "Each species is calculated as one molecule in vacuum, in its lowest form found. Molecules are chosen to fill series, and some have never been made.", "series": ["The ions of MH2(NH2), in the gas", "The ions of B(NH2)X2, in the gas", "The ions of BH2X, in the gas", "The ions of BHₙ(NH2), in the gas", "The ions of BH₃₋ₙ(NH2)ₙ, in the gas"], "method": {"structure": "The lowest form found of the neutral, a singlet, from starts that the learned potential OrbMol-v2 proposed. It was relaxed in ωB97X-D3(BJ), in PySCF.", "cross_section": "The binary-encounter-Bethe (BEB) model of Kim and Rudd (Phys. Rev. A 50, 3954), a formula with no fitted constant, on the binding and kinetic energies of Hartree–Fock orbitals from PySCF 2.15.1. Those are in def2-TZVP. The level with the largest share (100%) of the orbital that ωB97X-D3(BJ)'s ion lacks is moved to ωB97M-V's vertical ionisation energy, as is any that lies above that, and the others keep Hartree–Fock's energies, which are often too deep. The rates depend strongly on those levels, so they're rougher than the peak. It's the total over all the ions that a collision gives, but leaves out excitation followed by autoionisation. Orbitals of like energies are listed together.", "on_G₀W₀'s_levels": "The same sum, on ωB97X-D3(BJ)'s orbitals in that basis, with their binding energies from PySCF's G₀W₀ (density-fitted, by analytic continuation), and with no level moved. Each estimates a band of the photoelectron spectrum, without spin–orbit coupling, though beyond about 20 eV a real band often breaks up into satellites. Levels that DFT puts deeper than 40 eV only keep DFT's energies, and are marked so. A level's make-up is Löwdin's, in the free atoms' orbitals.", "dipole_and_polarisability": "ωB97M-V without its VV10 term, in PySCF, with all electrons in x2c-TZVPPall and diffuse functions. The polarisability is the electronic part alone, from the dipole in small static fields."}, "checks_against_measurements": ["On 13 measured peak cross sections of main-group molecules (etchants, CO2 and halides of Si, Ga, Ge and Sn), BEB on Hartree–Fock's levels is off by a mean of 1.54 Å² (20.6%), and it misses the limits that were set beforehand (20% in values, 50% in their differences, and 85% of those with the right sign). Its mean signed error is -9.8%, and its largest is 3.71 Å². Its differences between related molecules are 38% off, and 10 of the 11 that are clearly not zero have the right sign. On those 13, BEB on G₀W₀'s levels is off by 22.7%, and misses the limits too. On 7 more (alcohols, oxides of nitrogen and C2H2), which are too few to judge, the two are off by 12.5% and 20.6%, or 16.1% and 19.5% with a rough value for SiMe4.", "The rates, and the cross sections away from the peak, aren't checked.", "On 240 measured photoelectron bands up to 20 eV, of 50 small closed-shell molecules with no metal (matched in order), G₀W₀ is off by a mean of 0.24 eV (1.6%) and at most 1.0 eV, which passes the limit of 3% that was set beforehand. On 58 measured first bands of closed shells, many with heavy atoms, G₀W₀ is off by a mean of 0.15 eV (1.3%) and at most 0.5 eV, which passes the limit of 3% that was set beforehand. Radicals' aren't checked.", "On 16 measured polarisabilities (of hydrides, halides, three metallocenes and OsO4), ωB97M-V is off by a mean of 0.31 Å³ (3.6%), which passes the limit of 6% that was set beforehand, as do its trends. It had no case like this one, so this counts as unchecked."], "vertical_ionisation_energy_eV": {"ωB97M-V": 11.37, "PBE0-D3(BJ)": 11.28, "r²SCAN-D4": 11.26, "B2GP-PLYP-D3(BJ)": 11.28, "CCSD(T)": 11.37}, "Hartree–Fock_orbitals_[binding_eV,kinetic_eV,electrons]": [[11.9, 37.6, 2, "moved to the ionisation energy"], [12.6, 21.7, 2], [15.1, 29.1, 2], [18.6, 34.1, 2], [19.5, 36.3, 2], [31.6, 50.9, 2], [206.4, 296.6, 2], [423.3, 601.8, 2]], "BEB_cross_section_Å²": {"12 eV": 0.055, "15 eV": 0.548, "20 eV": 1.63, "30 eV": 3.35, "50 eV": 4.76, "70 eV": 5.06, "100 eV": 4.93, "200 eV": 3.91, "500 eV": 2.29, "1000 eV": 1.39}, "its_peak": {"eV": 74, "Å²": 5.07}, "BEB_rate_coefficient_for_Maxwellian_electrons_m³_per_s": {"kT = 2 eV": {"value": 7.4e-17, "with_the_methods'_highest_and_lowest_ionisation_energies": [7.4e-17, 7.7e-17]}, "kT = 3 eV": {"value": 7.5e-16, "with_the_methods'_highest_and_lowest_ionisation_energies": [7.5e-16, 7.7e-16]}, "kT = 5 eV": {"value": 5.7e-15, "with_the_methods'_highest_and_lowest_ionisation_energies": [5.7e-15, 5.8e-15]}, "kT = 10 eV": {"value": 3.3e-14, "with_the_methods'_highest_and_lowest_ionisation_energies": [3.3e-14, 3.3e-14]}}, "on_G₀W₀'s_levels": {"G₀W₀_levels_[binding_eV,kinetic_eV,electrons,make-up]": [[11.5, 38.3, 2, "83% N 2p"], [12.2, 22.0, 2, "55% H 1s, 37% B 2p"], [14.3, 29.8, 2, "40% H 1s, 22% B 2p"], [17.8, 34.9, 2, "63% N 2p, 29% H 1s"], [18.2, 37.2, 2, "51% N 2p, 24% B 2s"], [27.8, 51.8, 2, "60% N 2s, 24% H 1s"], [185.9, 296.1, 2, "99% B 1s", "DFT's"], [392.2, 601.3, 2, "100% N 1s", "DFT's"]], "BEB_cross_section_Å²": {"12 eV": 0.0455, "15 eV": 0.619, "20 eV": 1.81, "30 eV": 3.62, "50 eV": 5.07, "70 eV": 5.37, "100 eV": 5.21, "200 eV": 4.12, "500 eV": 2.41, "1000 eV": 1.46}, "its_peak": {"eV": 74, "Å²": 5.37}, "BEB_rate_coefficient_for_Maxwellian_electrons_m³_per_s": {"kT = 2 eV": 8.1e-17, "kT = 3 eV": 8.3e-16, "kT = 5 eV": 6.2e-15, "kT = 10 eV": 3.5e-14}, "agreement": "Its first level, at 11.46 eV, is 1% above ωB97M-V's vertical ionisation energy. Its peak is 6% above that on Hartree–Fock's levels, and its rate at kT = 3 eV is 10% above theirs."}, "in_ωB97M-V": {"dipole_moment_D": 1.9, "mean_polarisability_Å³": 3.96}, "atoms_in_ωB97X-D3(BJ)_Å": "B 0.000 0.000 0.000; H -0.221 0.831 -0.834; H 0.958 -0.717 -0.056; N -0.883 -0.136 1.066; H -1.706 0.432 1.175; H -0.758 -0.812 1.801", "run_times": ["ωB97X-D3(BJ) relaxations of a neutral species, with its vibrations, and its single points in four functionals and with spin–orbit coupling, and its ions at that structure, its Hartree–Fock orbitals and its dipole in small fields, in PySCF (6 atoms): 71 s on 4 vCPUs (AMD EPYC).", "ωB97X-D3(BJ) single points of a neutral and its cation, with the neutral's Hartree–Fock orbitals and G0W0 levels, in PySCF (6 atoms): 11 s on 4 vCPUs (AMD EPYC)."]}